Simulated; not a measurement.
{"material": "amorphous SiO₂/largely crystalline HfO₂ with an oxide layer of 75% Hg and 25% Ta", "family": "dipole layers between amorphous silica and largely crystalline hafnia", "design": {"dopant": "Hg", "codopant": "Ta", "share": 25}, "added_cations_1e14_per_cm2": {"Hg": 5.44, "Ta": 1.81}, "method": "Learned potentials made this structure. NEP89 quenched the two films, and PET-MAD relaxed them, and then, with every mass set to 25 u, melted the middle of the stack at 5000 K, held it at 3200 K for 4.5 ps, cooled it to 1400 K in 9 ps and then to 100 K, and relaxed it. r²SCAN at 500 eV (PAW, Γ point, dipole correction) then relaxed it for up to 12 steps, towards 0.12 eV/Å. Atoms tagged 0 stayed where the potentials put them, and those tagged 2 moved as one body. The undoped stacks' and crystalline oxides' values were calculated beforehand in the DFT code, with the same PAW files. A threshold shift is the vacuum step of a blank, which is the same stack with a layer of HfO₂, less this stack's.", "check_against_measurements": "This method missed its check: for six elements, differences between mean shifts were 0.32 V off, where 0.25 was allowed and predicting no change gives 0.44. That supports a large change's direction, and not its size. The other quantities are unchecked. No measured shift was compared for Hg.", "limits": "There is no silicon channel, gate metal or fixed charge, and the layer was put at the interface by hand. The potentials have no explicit long-range electrostatics. PET-MAD's energies favour large dipoles more than r²SCAN's do, so it probably exaggerates differences between layers. The slab's free faces can set its gap. The melt's height is fixed by an assumed volume for each oxide, which the added thickness mostly repeats.", "note": "This is one small glass. Its step scatters from glass to glass by 0.6 to 1.2 V, depending on the layer, so only the mean of many is a prediction. A state's shares are as the DFT code divides it among the atoms, and another division would give other shares.", "zero_of_the_shifts": "The blank only adds HfO₂ to HfO₂, which should shift nothing, yet its vacuum step lies 0.26 ± 0.05 V from that of the stack with no layer, for an unknown cause. So the zero of these shifts is unsure by about that much, and those from the blank were mostly more negative than the measured ones.", "r2SCAN": {"vacuum_step_hafnia_less_silica_eV": -1.128, "slab_gap_eV": 2.519, "highest_filled_state_shares": {"O": 0.91, "Si": 0.0, "Hf": 0.04, "Hg": 0.05, "Ta": 0.0}, "lowest_empty_state_shares": {"O": 0.5, "Si": 0.01, "Hf": 0.05, "Hg": 0.44, "Ta": 0.0}, "threshold_shift_V": -0.365, "largest_force_left_eV_per_angstrom": 0.112, "dopants": {"Hg": {"effective_coordination_number": 2.05, "oxygen_bond_angstrom": 2.032, "share_of_its_oxygens_on_Si": 0.22, "share_of_its_oxygens_on_Hf": 0.67}, "Ta": {"effective_coordination_number": 4.54, "oxygen_bond_angstrom": 1.9, "share_of_its_oxygens_on_Si": 0.1, "share_of_its_oxygens_on_Hf": 0.8}}, "Si_O_Si_bridges": 46, "oxygens_on_one_Si": 4, "O_O_bonds": 0}, "HSE06_on_that_structure": {"vacuum_step_hafnia_less_silica_eV": -1.219, "slab_gap_eV": 3.686}, "structure_from_the_learned_potentials": {"cell_angstrom": [10.5, 10.5, 29.0], "elements": "O Si Si O O Si Si O O Si O O Si O O O O O Si O O O O O O O O O Si O O Si O O O Si Si O O O Si O O O Si O O Si O O Si Si Si O Si O O O O Si O O Si Si Si O Si Si O O O O Hf Hf O Hf Hf O O O Hf Hf O O O O O O O O O O Hf O O O Hf Hf Hf O O O O O O Hf O Hf O O O O O O O O O Hf Hf Hf O O O Hf O O O Hf O O Hf Hf Hf O O Hf O O Hf O O Hf O Hf Hg O Hg O O Ta Ta Hg O Hg O Hg O Hg O O O O O", "tags": "1000101111101001001100001010101011101111000010000101110001101010001001101211121122121222121222211212211122211212112222212111111212112122221111221111111111111111111", "positions_angstrom": [[10.301, 0.04, 9.856], [2.773, 7.508, 5.946], [5.548, 6.995, 6.75], [3.584, 1.217, 7.691], [2.792, 1.646, 10.036], [3.217, 6.475, 8.456], [10.403, 4.804, 10.379], [2.469, 2.9, 12.242], [6.351, 8.03, 10.401], [5.345, 9.244, 10.786], [8.208, 2.554, 9.058], [2.497, 7.604, 7.545], [2.046, 1.489, 12.949], [8.548, 8.969, 5.788], [0.393, 4.509, 6.524], [10.118, 8.752, 11.84], [6.854, 7.806, 7.262], [10.115, 5.268, 8.887], [4.067, 1.047, 9.209], [4.151, 8.609, 11.678], [9.142, 8.653, 8.358], [6.147, 5.694, 5.988], [2.276, 0.732, 5.558], [8.913, 0.657, 7.325], [1.228, 3.899, 10.295], [10.33, 0.14, 5.18], [4.578, 10.057, 9.579], [8.212, 4.478, 7.231], [10.226, 10.335, 11.483], [4.796, 1.503, 5.408], [9.133, 4.021, 11.023], [2.027, 4.667, 6.478], [3.185, 6.672, 10.081], [8.805, 0.356, 12.031], [5.306, 2.04, 9.58], [0.05, 9.358, 8.778], [5.298, 3.656, 9.409], [3.422, 0.804, 13.374], [6.124, 10.299, 11.788], [1.872, 7.579, 12.103], [6.69, 4.342, 6.689], [7.545, 0.778, 5.064], [4.416, 7.71, 5.793], [2.776, 3.269, 6.068], [7.41, 0.625, 11.271], [5.593, 3.934, 7.831], [2.401, 5.958, 5.51], [9.656, 5.201, 7.34], [9.346, 6.672, 6.729], [7.242, 2.219, 11.507], [8.824, 0.057, 5.793], [2.609, 3.145, 10.654], [0.577, 7.652, 11.166], [0.834, 8.187, 9.641], [1.202, 10.078, 5.886], [2.55, 5.073, 7.966], [4.798, 6.534, 8.11], [10.466, 6.156, 11.248], [3.885, 4.046, 10.124], [6.364, 1.635, 5.821], [6.568, 4.319, 10.202], [6.475, 1.238, 7.404], [7.82, 3.292, 10.457], [3.366, 1.736, 6.175], [7.773, 1.135, 8.387], [0.888, 9.844, 7.476], [3.359, 7.18, 11.649], [8.456, 7.984, 7.053], [6.737, 3.186, 5.576], [4.017, 6.261, 12.796], [7.499, 0.204, 9.68], [1.851, 8.677, 5.292], [2.789, 0.844, 18.602], [4.582, 2.135, 23.51], [5.854, 7.785, 18.416], [7.95, 8.66, 19.762], [1.295, 8.457, 19.722], [2.831, 0.986, 23.934], [3.66, 4.142, 14.706], [7.915, 4.246, 18.184], [2.829, 10.052, 22.407], [6.334, 10.05, 22.405], [2.558, 0.993, 16.596], [4.582, 3.388, 21.928], [8.934, 1.783, 19.479], [6.334, 8.678, 23.875], [9.832, 8.677, 23.886], [8.093, 8.64, 21.923], [4.462, 10.132, 18.387], [2.83, 6.239, 23.935], [4.4, 2.1, 18.133], [4.582, 0.663, 22.119], [9.829, 4.797, 22.411], [8.081, 5.915, 22.115], [6.333, 0.986, 23.933], [2.792, 9.85, 20.286], [6.484, 8.255, 16.412], [4.581, 7.385, 23.507], [4.574, 8.748, 19.748], [1.074, 8.639, 21.923], [8.084, 3.39, 21.926], [6.047, 10.126, 16.291], [6.135, 6.049, 16.352], [1.019, 0.583, 12.06], [1.081, 0.666, 22.118], [2.828, 4.798, 22.413], [4.58, 5.912, 22.12], [1.194, 3.468, 19.749], [6.309, 9.653, 20.369], [6.333, 3.427, 23.881], [9.908, 0.583, 16.482], [8.084, 0.666, 22.115], [3.094, 7.391, 19.517], [7.927, 10.023, 18.273], [1.08, 3.388, 21.931], [2.827, 8.678, 23.875], [6.332, 6.237, 23.934], [8.084, 2.133, 23.509], [6.332, 4.799, 22.41], [6.146, 0.882, 17.846], [4.583, 8.638, 21.923], [2.805, 4.716, 20.272], [9.817, 4.282, 20.282], [9.886, 0.377, 18.433], [9.853, 9.432, 20.106], [1.395, 9.445, 14.874], [8.328, 7.864, 15.945], [8.083, 7.385, 23.506], [8.113, 6.863, 19.085], [9.827, 3.425, 23.885], [2.779, 5.832, 18.138], [6.557, 5.708, 18.336], [1.078, 7.386, 23.508], [3.313, 6.31, 16.286], [9.828, 6.234, 23.935], [9.832, 10.047, 22.408], [9.831, 0.982, 23.936], [1.079, 5.914, 22.119], [4.68, 6.002, 14.805], [6.397, 2.212, 19.678], [2.898, 2.202, 20.117], [4.588, 3.338, 19.748], [2.831, 3.428, 23.886], [1.081, 2.132, 23.513], [1.599, 4.504, 15.032], [1.185, 9.763, 18.25], [4.106, 9.627, 14.213], [10.273, 5.335, 15.405], [1.612, 4.279, 17.971], [1.074, 0.525, 15.598], [8.044, 3.356, 19.815], [9.938, 7.235, 17.001], [6.631, 5.613, 13.655], [8.511, 5.408, 14.45], [4.642, 4.913, 18.404], [6.593, 6.761, 11.967], [0.899, 6.955, 18.423], [5.016, 2.991, 15.69], [0.862, 1.738, 18.773], [5.169, 8.005, 14.836], [1.119, 1.889, 14.242], [6.63, 2.253, 16.564], [6.402, 4.691, 20.283]]}, "structure_after_r2SCAN": {"cell_angstrom": [10.5, 10.5, 29.0], "elements": "O Si Si O O Si Si O O Si O O Si O O O O O Si O O O O O O O O O Si O O Si O O O Si Si O O O Si O O O Si O O Si O O Si Si Si O Si O O O O Si O O Si Si Si O Si Si O O O O Hf Hf O Hf Hf O O O Hf Hf O O O O O O O O O O Hf O O O Hf Hf Hf O O O O O O Hf O Hf O O O O O O O O O Hf Hf Hf O O O Hf O O O Hf O O Hf Hf Hf O O Hf O O Hf O O Hf O Hf Hg O Hg O O Ta Ta Hg O Hg O Hg O Hg O O O O O", "tags": "1000101111101001001100001010101011101111000010000101110001101010001001101211121122121222121222211212211122211212112222212111111212112122221111221111111111111111111", "positions_angstrom": [[10.301, 0.056, 9.835], [2.773, 7.508, 5.946], [5.548, 6.995, 6.75], [3.584, 1.217, 7.691], [2.785, 1.715, 10.012], [3.217, 6.475, 8.456], [10.399, 4.837, 10.388], [2.49, 2.933, 12.238], [6.331, 8.057, 10.362], [5.336, 9.266, 10.779], [8.215, 2.552, 9.056], [2.497, 7.604, 7.545], [2.056, 1.516, 12.919], [8.548, 8.969, 5.788], [0.393, 4.509, 6.524], [10.125, 8.794, 11.84], [6.854, 7.806, 7.262], [10.115, 5.268, 8.887], [4.06, 1.084, 9.213], [4.138, 8.623, 11.657], [9.142, 8.653, 8.358], [6.147, 5.694, 5.988], [2.276, 0.732, 5.558], [8.913, 0.657, 7.325], [1.255, 3.984, 10.326], [10.33, 0.14, 5.18], [4.559, 10.095, 9.593], [8.212, 4.478, 7.231], [10.24, 10.37, 11.463], [4.796, 1.503, 5.408], [9.152, 4.011, 11.023], [2.027, 4.667, 6.478], [3.167, 6.686, 10.068], [8.823, 0.4, 12.016], [5.308, 2.063, 9.581], [0.05, 9.358, 8.778], [5.313, 3.676, 9.412], [3.425, 0.833, 13.352], [6.134, 10.302, 11.788], [1.867, 7.58, 12.099], [6.69, 4.342, 6.689], [7.545, 0.778, 5.064], [4.416, 7.71, 5.793], [2.776, 3.269, 6.068], [7.414, 0.639, 11.272], [5.593, 3.934, 7.831], [2.401, 5.958, 5.51], [9.656, 5.201, 7.34], [9.346, 6.672, 6.729], [7.233, 2.231, 11.499], [8.824, 0.057, 5.793], [2.626, 3.204, 10.658], [0.568, 7.676, 11.173], [0.834, 8.197, 9.646], [1.202, 10.078, 5.886], [2.55, 5.073, 7.966], [4.798, 6.534, 8.11], [10.416, 6.197, 11.248], [3.912, 4.09, 10.131], [6.364, 1.635, 5.821], [6.597, 4.334, 10.184], [6.475, 1.238, 7.404], [7.833, 3.298, 10.454], [3.366, 1.736, 6.175], [7.773, 1.135, 8.387], [0.888, 9.844, 7.476], [3.35, 7.194, 11.628], [8.456, 7.984, 7.053], [6.737, 3.186, 5.576], [4.021, 6.25, 12.735], [7.496, 0.211, 9.681], [1.851, 8.677, 5.292], [2.773, 0.859, 18.489], [4.559, 2.125, 23.377], [5.846, 7.807, 18.292], [7.926, 8.666, 19.635], [1.276, 8.469, 19.581], [2.808, 0.976, 23.801], [3.604, 4.181, 14.671], [7.868, 4.251, 18.046], [2.806, 10.042, 22.273], [6.311, 10.041, 22.272], [2.562, 1.02, 16.485], [4.558, 3.378, 21.795], [8.855, 1.795, 19.224], [6.311, 8.668, 23.742], [9.809, 8.667, 23.753], [8.07, 8.63, 21.79], [4.448, 10.151, 18.278], [2.806, 6.229, 23.802], [4.385, 2.113, 18.014], [4.559, 0.653, 21.986], [9.806, 4.787, 22.278], [8.058, 5.906, 21.982], [6.31, 0.976, 23.8], [2.765, 9.856, 20.153], [6.505, 8.265, 16.298], [4.558, 7.375, 23.374], [4.553, 8.755, 19.618], [1.05, 8.629, 21.79], [8.061, 3.38, 21.793], [5.996, 10.122, 16.183], [6.141, 6.072, 16.247], [1.045, 0.617, 12.005], [1.058, 0.656, 21.984], [2.805, 4.789, 22.28], [4.557, 5.903, 21.987], [1.167, 3.473, 19.609], [6.288, 9.665, 20.234], [6.31, 3.417, 23.748], [9.892, 0.554, 16.336], [8.06, 0.656, 21.981], [3.071, 7.41, 19.389], [7.912, 9.992, 18.12], [1.057, 3.378, 21.798], [2.804, 8.668, 23.741], [6.308, 6.228, 23.8], [8.06, 2.123, 23.375], [6.308, 4.79, 22.277], [6.134, 0.873, 17.738], [4.559, 8.628, 21.79], [2.772, 4.728, 20.138], [9.785, 4.26, 20.146], [9.863, 0.364, 18.278], [9.833, 9.442, 19.965], [1.447, 9.432, 14.753], [8.344, 7.857, 15.798], [8.06, 7.375, 23.373], [8.09, 6.862, 18.997], [9.804, 3.415, 23.751], [2.763, 5.844, 18.032], [6.536, 5.722, 18.228], [1.055, 7.376, 23.374], [3.301, 6.379, 16.203], [9.805, 6.224, 23.802], [9.809, 10.037, 22.275], [9.808, 0.972, 23.802], [1.056, 5.904, 21.986], [4.662, 6.011, 14.742], [6.359, 2.217, 19.581], [2.87, 2.222, 19.99], [4.562, 3.348, 19.618], [2.808, 3.418, 23.753], [1.057, 2.122, 23.38], [1.559, 4.537, 14.978], [1.179, 9.757, 18.09], [4.106, 9.647, 14.184], [10.209, 5.254, 15.383], [1.606, 4.275, 17.833], [1.085, 0.488, 15.51], [8.009, 3.36, 19.675], [9.932, 7.258, 16.879], [6.626, 5.585, 13.557], [8.475, 5.376, 14.398], [4.622, 4.93, 18.287], [6.584, 6.772, 11.911], [0.881, 6.96, 18.29], [4.972, 2.989, 15.578], [0.826, 1.719, 18.682], [5.182, 8.003, 14.736], [1.1, 1.89, 14.195], [6.58, 2.236, 16.448], [6.377, 4.703, 20.153]]}, "run_times": ["melt and quench of 2 cells with the learned potential PET-MAD, 64 runs (163 atoms): 2,090 to 4,747 s each on 4 vCPUs (AMD EPYC, Intel Xeon).", "r²SCAN relaxation, 121 runs (163 atoms): 178 to 1,068 s each on 16 vCPUs (AMD EPYC, Intel Xeon).", "HSE06 single point, 3 runs (163 atoms): 569 to 988 s each on 16 vCPUs (AMD EPYC, Intel Xeon)."]}